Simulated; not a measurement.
{"formula": "Sc2WIr5B2", "space_group": "P4/mbm", "property": "optical response and colour of a metal", "method": {"name": "r²SCAN", "program": "dft", "known_error": "In our tests on 21 metals, its reflectance near 633 nm missed the measured one by 4 percentage points in the median, but by 19 to 28 in copper, TiN and AuAl₂, and in an earlier test by 38 in VN."}, "notes": ["The spectrum is that of independent particles, without local fields or spin–orbit coupling. The free electrons' damping isn't calculated, but taken as 0.1 eV. The transitions between bands are smeared by 0.1 eV, and their lifetimes, which would smooth peaks and dips, are left out.", "A reflectance is a flat surface's at normal incidence, and the colour is that of its mirror reflection in daylight. They and ε are means over polarisations. The film is free-standing and has that mean ε, and the sunlight is AM1.5G. The sphere is far smaller than the wavelength, and a value for a range is a mean over photon energy.", "The lowest plasmon is taken as the first energy at which ε₁ rises through zero with an ε₂ under 2, or under 5 if that zero is sharp. The strongest peak of energy loss can lie far higher. Over 8 eV ε₁ often grazes zero, so the plasmon can be many eV wide, and another zero could have counted. Its energy hasn't been tested against measurement."], "caution": "Some of these results are doubtful; see the notes after them.", "structure": {"cell": {"a": 9.195, "c": 3.266}, "sites": [["Sc", "4g", 0.1763, 0.6763, 0], ["W", "2a", 0, 0, 0], ["Ir", "2c", 0, 0.5, 0.5], ["Ir", "8j", 0.0722, 0.2179, 0.5], ["B", "4g", 0.3812, 0.8812, 0]], "relaxed_in": "r²SCAN", "starting_structure": "a calculated one from the Alexandria database"}, "values": {"unscreened_plasma_energy_of_free_electrons_eV": 4.81, "least_unscreened_plasma_energy_over_polarisations_eV": 2.16, "polarisation_of_plasmon_and_onset": "along c", "lowest_plasmon_eV": 21.86, "interband_onset_eV": null, "reflectance_percent": {"450 nm": 52, "550 nm": 56, "633 nm": 54, "650 nm": 54}, "permittivity_at_633_nm": {"ε1": 14, "ε2": 24}, "interband_ε2": {"0.5 eV": 28, "0.75 eV": 14, "1 eV": 17, "1.25 eV": 18, "1.5 eV": 18, "2 eV": 24, "3 eV": 21, "5 eV": 13}, "colour_CIELAB": {"L*": 79, "a*": -2, "b*": 3, "C*": 4}, "sunlight_absorbed_by_an_opaque_piece_percent": 43, "daylight_through_a_10_nm_film_percent": 16, "width_of_hyperbolic_range_eV": 0.67, "absorption_of_a_small_sphere_in_water_um2_per_um3": {"400 to 700 nm": 11, "700 to 1350 nm": 3.3}, "mean_interband_ε2_from_800_to_2500_nm": 18}, "ground_state": {"method": "r²SCAN", "program": "dft", "energy_above_hull_meV_per_atom": 70, "magnetic_order": "none"}, "notes_on_the_results": {"notes": ["The free electrons' plasma energy is 4.81 eV (2.2 across c and 7.7 along c). The plasmon is given for light polarised along c, where the crystal conducts best. That polarisation's ε₁ first rises through zero at 2.07 eV, but with an ε₂ of 16 that is too damped to count as a plasmon. The lowest zero that is sharp, or has little loss, is the plasmon at 21.86 eV.", "Up to 8 eV, the mean ε₂ of the transitions between bands has a local peak of 28 at 2.3 eV. For light polarised along c, the ε₂ of the transitions between bands is already over 1 at 0.3 eV, the lowest energy that is looked at, so no onset is given. A clear window, in which it stays under 1 just above the plasmon, is looked for only where the plasmon lies under 5 eV.", "At 633 nm, by axis, ε is 22 + 29i across c and −1.9 + 15i along c. Depending on the polarisation, it reflects 55% across c and 51% along c, a contrast of 4 points.", "The absorption of a small sphere of it in water has no strong, clear peak between 0.5 and 5 eV, but rises to 41 μm² per μm³ by 5 eV. The sphere's plasmon needs ε₁ near −3.5 and a small ε₂.", "From 0.78 eV to 1.45 eV the crystal is hyperbolic: ε₁ is negative for one polarisation and positive for another, and in both larger in size than ε₂. The loss matters least at 0.96 eV, where ε is 24 + 16i across c and −43 + 23i along c. Its lower end is set by the positive ε₁, and just beyond it ε is 15 + 15i across c. Its upper end is set by the negative ε₁, and just beyond it ε is −15 + 16i along c.", "Its free electrons move almost only along one direction. Such a metal often opens a gap by a Peierls distortion, which needs a larger cell or less symmetry than the relaxation allows."]}, "run_times": {"this_property": ["r²SCAN single point with independent-particle optics (20 atoms, 224 k-points, 112-point k-mesh for the optics, 300 bands, k·p interpolation between the k-points): 6.0 min on 4 vCPUs (Intel Xeon)."]}}